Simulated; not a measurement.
{"formula": "NaPrTe2", "space_group": "Fd-3m", "property": "point defect", "of": {"defect": "Zr on Pr's site"}, "method": {"name": "HSE06 supercell at one k-point, with the atoms held where r²SCAN+rVV10 left them after a search in PBEsol, and corrected for its size", "program": "VASP 6.6.1, with our DFT code for the band gap and the permittivities, and pydefect 0.10.1 for the correction"}, "notes": ["Charges from +1 to −1 were calculated, in a supercell of 64 atoms whose images lie 12.9 Å apart. There, at one mean-value k-point, away from Γ, VASP relaxed eleven defect structures with PBEsol, and then, with r²SCAN+rVV10, the best at each charge that the defect held. A relaxation stops, often at its first step in the second functional, once it is predicted to gain under 4 meV more in the first or 8 meV in the second, and that gain is counted. One that runs out of steps may have up to 50 meV left. The size correction (after Kumagai and Oba) uses a static permittivity of 15.7.", "Where Zr has a partly filled d or f shell, its levels are less sure, since its structures and spins come from semilocal functionals, and a hybrid too can misplace such a shell.", "Only the nearest neighbours are listed, so longer bonds may be left out.", "The remaining notes are on the crystal's structure and ground state.", "Pr is calculated as trivalent, with its 4f electrons held in the core, so their moment and levels are left out. Its PAW file is pslibrary's, regenerated with an added f projector that was set by agreement with VASP.", "The gap in r²SCAN+rVV10 is typically 20 to 30% too narrow, by our tests.", "With spin–orbit coupling a gap in r²SCAN+rVV10 is usually too narrow, so it needn't be nearer the real one than the gap without.", "The ground state's values with spin–orbit coupling are our DFT code's without it, plus the changes that VASP finds in r²SCAN, since our DFT code can't add it with our PAW files that hold 4f electrons in the core."], "caution": "The crystal's structure or ground state is in some doubt; see the notes after the results.", "structure": {"origin_choice": 2, "cell": {"a": 12.869}, "sites": [["Na", "16c", 0, 0, 0], ["Pr", "16d", 0.5, 0.5, 0.5], ["Te", "32e", 0.2516, 0.2516, 0.2516]], "relaxed_in": "r²SCAN+rVV10", "starting_structure": "a measured one from the Crystallography Open Database"}, "values": {"host_band_gap_eV": 1.62, "stable_charges": [1, 0], "further_charges_may_be_stable": true, "transition_levels": [{"charges": "+1/0", "above_valence_band_eV": 1.38, "below_conduction_band_eV": 0.24}]}, "ground_state": {"method": "r²SCAN+rVV10", "program": "our DFT code", "energy_above_hull_meV_per_atom": 0, "magnetic_order_without_4f_moments": "none"}, "notes_on_the_results": {"notes": ["VASP then ran HSE06 on four of the defect's structures and on the perfect cell, with the atoms held. Those are the states that were stable in r²SCAN or might become so, with any other spin that lay lowest in PBEsol but that neither of the two could hold, and the hybrid hasn't tested any other charge. The valence-band top is the perfect cell's highest level, moved by r²SCAN's step from its k-point to the true top, and the gap of 1.6 eV is HSE06's by our DFT code. These values leave out spin–orbit coupling, which narrows the ground state's gap by 0.29 eV. The 4f electrons of Pr are held in the core, so any band edge, level or trapping that they would bring is left out.", "As the Fermi level rises through the gap, the defect's charge goes from +1 to 0. (+1/0) lies 1.38 eV above the valence-band top and 0.24 eV below the conduction-band bottom. No negative state was found to be stable in the gap (but no starting structure put a second electron into the first one's distortion).", "Counting from the valence-band top, the study from r²SCAN+rVV10's energies, in the same gap, has (+1/0) at 1.36 eV. That study's energy at a charge of 0 isn't plain r²SCAN's, whose self-interaction tends to spread a carrier. The trapped electron's energy is taken from its orbital, as calculated in the same structure without that carrier.", "At a charge of +1, it has 6 Te at 2.97 Å, where Pr had 6 Te at 3.20 Å. At a charge of 0, with one unpaired electron and 84% of the atoms' spin on one Zr, it has 6 Te at 3.02 Å, where Pr had 6 Te at 3.20 Å.", "The remaining notes are on the crystal's structure and ground state.", "The ground state's band edges weren't searched for again with spin–orbit coupling, so its gap with that may be too wide."], "on_the_method": {"known_error": "Twenty donors' levels were 0.13 eV from measured ones on average, but the eight deeper than 0.1 eV were 0.3 off and the worst 1.2."}}, "run_times": {"this_property": ["Our DFT code, r²SCAN single point, 2 runs (16 atoms): 5 s (16 k-points) and 10 s (4×4×4 k-mesh) on 4 vCPUs.", "Our DFT code, r²SCAN single point with band energies, 3 runs (16 atoms): from 9 s (16 k-points, bands at 2 k-points) to 35 s (16 k-points, bands at 22 k-points) on 4 vCPUs (Intel Xeon), summing to 59 s.", "Our DFT code, HSE06 single point (16 atoms, 3×3×3 k-mesh): 66 s on 16 vCPUs (Intel Xeon).", "Our DFT code, r²SCAN DFPT Γ-point phonons, permittivity and Born charges with their ground state (16 atoms, 4×4×4 k-mesh, 6×6×6 k-mesh for the field's response in a reduced basis): 2.1 min on one H100 GPU.", "pydefect, finite-size charge corrections, 17 runs: 2 to 3 s each on 4 vCPUs, summing to 35 s.", "Its runs, timed or not, include those on the perfect crystal, and the semilocal search for the defect's structures."]}}